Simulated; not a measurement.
{"formula": "Mg14GaAl", "space_group": "P-6m2", "property": "electric field gradients and quadrupole couplings", "method": {"name": "r²SCAN", "program": "dft", "known_error": "In our tests on 74 crystals, 83 quadrupole couplings of various elements lay typically 10% from the measured ones, and within 25% four times in five, though small ones can be far off."}, "caution": "Some of these results are doubtful; see the notes after them.", "values": {"sites": null}, "structure": {"cell": {"a": 6.256, "c": 10.157}, "sites": [["Mg", "2g", 0, 0, 0.2504], ["Mg", "3j", 0.8339, 0.1661, 0], ["Mg", "3k", 0.8335, 0.1665, 0.5], ["Mg", "6n", 0.4976, 0.5024, 0.2494], ["Ga", "1c", "1/3", "2/3", 0], ["Al", "1d", "1/3", "2/3", 0.5]], "relaxed_in": "r²SCAN", "starting_structure": "a calculated one from the Materials Project"}, "ground_state": {"method": "r²SCAN", "program": "dft", "energy_above_hull_meV_per_atom": 29, "magnetic_order": "none"}, "notes_on_the_results": {"notes": ["The gradients are for atoms at rest. Vzz is the tensor's principal value of largest size, in 10²¹ V/m², and η its asymmetry. C_Q is the size of eQVzz/h, for ²⁷Al, which has spin 5/2 and Q = +146.6 mb (Stone, IAEA, INDC(NDS)-0833, 2021). A site's number counts its element's sites in the structure's order. None is given as a value, since a gradient at Al didn't settle.", "The gradient at Al didn't settle, since its Vzz of about +0.02 changes by 0.07 on a coarser mesh of k-points.", "Vzz at other sites: Mg1 +0.08, Mg2 +0.41, Mg3 −0.19, Mg4 +0.26 (with η = 0.82, so of unsure sign), Ga +0.15. Vzz at Ga is unsure, since it changes much with the k-points.", "At another element's site that isn't called unsure, a coarser mesh of k-points may change the gradient by up to a quarter, or by 0.04 × 10²¹ V/m² where it is small.", "The remaining notes are on the crystal's structure and ground state.", "Learned potentials relaxed some other structures of this formula and put them higher, and DFT didn't calculate them, so one may still be lower."]}, "run_times": {"this_property": ["r²SCAN single point with electric field gradients (16 atoms, 700 k-points): 18 s on 16 vCPUs (AMD EPYC).", "r²SCAN single point with electric field gradients (16 atoms, 320 k-points): 22 s on 4 vCPUs (AMD EPYC).", "Together these used 6.3 vCPU-minutes."]}}